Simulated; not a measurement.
{"formula": "Au4SnBi2Sb", "space_group": "I4/mmm", "property": "plasma frequency and Fermi velocity", "method": {"name": "r²SCAN+rVV10", "program": "The DFT code and BoltzTraP2 26.3.1", "known_error": "In our tests on 28 metals, its plasma frequencies missed the measured ones by 13% in the median and were mostly too high, most of all in the magnets Fe and FeSn, at 1.7 and 2.6 times the measured."}, "notes": ["BoltzTraP2 interpolated the bands from 1229 irreducible k-points. The sums over the Fermi surface are at 300 K, without spin–orbit coupling. The plasma frequency is Drude's, unscreened. All electrons are taken to have one mean free path λ, which isn't calculated. Correlations that make electrons heavier are left out."], "structure": {"cell": {"a": 5.765, "c": 11.529}, "sites": [["Au", "4c", 0, 0.5, 0], ["Au", "4e", 0, 0, 0.2476], ["Sn", "2a", 0, 0, 0], ["Bi", "4d", 0, 0.5, 0.25], ["Sb", "2b", 0, 0, 0.5]], "relaxed_in": "r²SCAN+rVV10", "starting_structure": "a calculated one from the Alexandria database"}, "values": {"plasma_frequency_eV": 7.98, "rms_fermi_velocity_1e5_m_per_s": 12.0, "resistivity_times_mean_free_path_1e-16_ohm_m2": 9.79, "lowest_plasma_frequency_eV": 6.76, "highest_plasma_frequency_eV": 8.52, "resistivity_times_mean_free_path_along_best_axis_1e-16_ohm_m2": 8.65, "resistivity_times_mean_free_path_along_worst_axis_1e-16_ohm_m2": 13.3}, "ground_state": {"method": "r²SCAN+rVV10", "program": "dft", "energy_above_hull_meV_per_atom": 46, "magnetic_order": "none"}, "notes_on_the_results": {"notes": ["The plasma frequency is 8.52 eV in the ab plane and 6.76 along c, with a root mean square of 7.98. On their own k-mesh, these sums have 0.40 states per eV and atom at the Fermi level.", "The resistivity times λ is 8.65 × 10⁻¹⁶ Ω m² in the ab plane and 13.3 along c, with a harmonic mean of 9.79.", "The remaining notes are on the crystal's structure and ground state.", "The crystal's relaxation began in space group Fmmm with 8 atoms in the primitive cell, and ended within 0.03 Å of the higher symmetry of space group I4/mmm."]}, "run_times": {"this_property": ["r²SCAN+rVV10 single point with band energies, 8 runs (8 atoms, 245 k-points): from 11 s (bands at 79 k-points) to 29 s (bands at 503 k-points) on 16 vCPUs (AMD EPYC), summing to 2.9 min.", "BoltzTraP2, band interpolation and Boltzmann transport, 4 runs (8 atoms, 10 bands): from 14 s (79 irreducible k-points) to 21 s (1,229 irreducible k-points) on 4 vCPUs (AMD EPYC), summing to 71 s.", "Together these used 51 vCPU-minutes."]}}